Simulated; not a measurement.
{"formula": "NbS0.75Se2.25", "space_group": "P2_1/m", "property": "random alloy", "of": {"alloy": "Nb(S1-xSex)3", "x": 0.75}, "method": {"name": "r²SCAN+rVV10 on a special quasirandom cell of 48 atoms, at 0 K and without the entropy of mixing", "program": "The DFT code, and icet 4.0 for the arrangement", "known_error": "We have no test on such alloys, and in our tests on eight alloys of two metals, the mixing energy missed the measured or fitted one by 17 meV per atom on average, and by 48 in Cu–Au."}, "notes": ["Neither end member was found to have moments, and the cell was calculated without spin.", "S could take 9 kinds of site, and which it prefers wasn't sought.", "The formation energy is relative to bcc Nb, trigonal Se and orthorhombic S₈."], "values": {"mixing_energy_meV_per_atom": 8.3, "interaction_parameter_eV_per_shared_site": 0.059, "formation_energy_eV_per_atom": -0.836, "density_g_per_cm3": 5.8, "volume_Å3_per_atom": 21.07, "volume_above_vegards_law_percent": 0.4}, "structure": {"cell": {"a": 9.985, "b": 3.459, "c": 15.397, "beta": 108.03}, "sites": [["Nb", "2e", 0.0323, 0.25, 0.3824], ["Nb", "2e", 0.3359, 0.25, 0.0398], ["Nb", "2e", 0.3897, 0.25, 0.7055], [{"S": 0.25, "Se": 0.75}, "2e", 0.124, 0.25, 0.5663], [{"S": 0.25, "Se": 0.75}, "2e", 0.4067, 0.25, 0.2242], [{"S": 0.25, "Se": 0.75}, "2e", 0.4613, 0.25, 0.906], [{"S": 0.25, "Se": 0.75}, "2e", 0.5826, 0.25, 0.4132], [{"S": 0.25, "Se": 0.75}, "2e", 0.7767, 0.25, 0.2522], [{"S": 0.25, "Se": 0.75}, "2e", 0.7596, 0.25, 0.5897], [{"S": 0.25, "Se": 0.75}, "2e", 0.827, 0.25, 0.0732], [{"S": 0.25, "Se": 0.75}, "2e", 0.8382, 0.25, 0.9262], [{"S": 0.25, "Se": 0.75}, "2e", 0.9337, 0.25, 0.7359]], "relaxed_in": "r²SCAN+rVV10", "starting_structure": "one between the relaxed NbS3 and NbSe3, both begun in the structure of NbS3, which is a calculated one from the Materials Project"}, "ground_state": {"method": "r²SCAN+rVV10", "program": "dft", "energy_above_hull_meV_per_atom": 12}, "notes_on_the_results": {"notes": ["Among measured and predicted phases the hull is of NbSe3 (P2_1/m), Nb2Se9 (P-1) and NbS2 (P6_3/mmc), and lies 4 meV per atom below the end members in this structure, from which the mixing energy is taken.", "The mixing energy takes the end members on the cell's own k-points, and would be 8.5 meV per atom with them on their usual meshes. In our tests on small cells of metals, the k-points left errors of up to 4 meV per atom in the mixing energy.", "The structure is the supercell's average, in NbS3's symmetry, and the atoms lie up to 0.14 Å from its sites. A learned potential took the relaxation's first steps, and DFT finished it."]}, "run_times": {"this_property": ["r²SCAN+rVV10 single point, 4 runs (24 atoms): from 7 s (72 k-points, light settings) to 13 s (72 k-points, spin-polarised, light settings) on 16 vCPUs (AMD EPYC), summing to 43 s.", "r²SCAN+rVV10 relaxation, 2 runs (24 atoms): 26 s (84 k-points, 9 steps) and 28 s (192 k-points, 6 steps) on 16 vCPUs (AMD EPYC).", "r²SCAN+rVV10 single point with band energies (24 atoms, 96 k-points, bands at 162 k-points): 18 s on 16 vCPUs (AMD EPYC).", "The learned potential PET-MAD, first guess at the structure, which DFT may not use (24 atoms): 15 s on 4 vCPUs (AMD EPYC).", "r²SCAN+rVV10 single point, 8 runs: from 15 s (24 atoms, 60 k-points, light settings) to 3.5 min (48 atoms, 96 k-points) on 16 vCPUs, summing to 6.3 min.", "r²SCAN+rVV10 relaxation, 6 runs: from 24 s (24 atoms, 30 k-points, 5 steps) to 4.3 min (48 atoms, 48 k-points, 6 steps) on 16 vCPUs, summing to 8.4 min.", "r²SCAN+rVV10 single point with band energies (24 atoms, 84 k-points, bands at 168 k-points): 92 s on 16 vCPUs (Intel Xeon).", "The learned potential PET-MAD, relaxations of the shaken end members, with the choice of their supercell (48 atoms): 68 s on 4 vCPUs (AMD EPYC).", "icet and the learned potential PET-MAD, search for a special quasirandom structure, and its relaxation to start DFT from (48 atoms): 44 s on 4 vCPUs (Intel Xeon).", "r²SCAN+rVV10 relaxation, unconverged (48 atoms, 48 k-points, 7 steps): 6.5 min on 16 vCPUs (Intel Xeon).", "Together these used 6.7 vCPU-hours.", "Its runs, timed or not, include those on its pure end members."]}}